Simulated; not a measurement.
{"reaction": "Si(NHtBu)(NMe2)3 → Si(NH2)(NMe2)3 + Me2C=CH2", "what": "Loss of an alkene from NHtBu in (tert-butylamino)tris(dimethylamino)silane, in the gas", "ligands": {"NHtBu": "tert-butylamido", "NMe2": "dimethylamido", "NH2": "amido"}, "about": "Each species is calculated as one uncharged molecule in vacuum, in its lowest form found, whatever its form in a real solid, liquid or vapour. Molecules are chosen to fill series, and some have never been made.", "series": ["Loss of an alkene from NHtBu in M(NHtBu)(NMe2)3, in the gas", "Loss of an alkene from X in Si(NMe2)3X, in the gas", "Loss of an alkene from NHtBu in Si(NHtBu)Z3, in the gas"], "method": {"program": "The DFT code, in Gaussian basis sets, with all electrons and scalar relativity (X2C).", "structures": "Shapes, conformers and spins were searched with the learned potential OrbMol-v2. The lowest few of each spin were then relaxed in PBE0-D3(BJ), which also gave the harmonic vibrations. That used x2c-TZVPPall on C and H, and the energies' basis on other atoms.", "energies": "Single points on those structures, each with a search for lower electronic states, in x2c-TZVPPall (quadruple zeta from K on) with added diffuse functions, and with no counterpoise correction. Open shells are unrestricted, and so is a singlet where that lowers it. Each species has the spin that is lowest in ωB97M-V, which is the main method. ωB97M(2) is a double hybrid.", "CCSD(T)": "On restricted Hartree–Fock orbitals, in x2c-TZVPPall, plus MP2's change on going to x2c-QZVPPall with added diffuse functions. Hf to Hg instead have cc-pwCVTZ-PP and cc-pwCVQZ-PP, with core potentials. The valence is correlated, with any shells just under it, and the rest is frozen. It isn't extrapolated to a complete basis.", "thermal_terms": "An ideal gas at 1 bar, of rigid rotors with PBE0-D3(BJ)'s unscaled harmonic vibrations. The entropy of modes under about 100 cm⁻¹ is damped by Grimme's formula. Only one conformer counts, so entropies and free energies of floppy molecules are rough. All the methods share these terms, and the spin–orbit shift.", "charges_and_bond_orders": "Intrinsic charges and spin populations come from the DFT code's own form of intrinsic atomic orbitals, and bond orders are Wiberg–Mayer indices in similar orbitals.", "spin_orbit_coupling": "Only degenerate radicals' first-order lowering is counted, from their PBE0 orbitals, or for a free atom from the DFT code's built-in PBE atom."}, "check_against_measurements": "This kind of step is unchecked, as the check had no such case. On 16 measured enthalpies of reductive elimination (of H2, CH4, SiH4 or a halogen, mostly from groups 13 and 14), ωB97M-V is off by a mean of 11 kJ/mol (3.7%), and passes the marks that were set beforehand.", "check_of_the_search": "Of 139 random reactions that were searched again, with 2.5 times the effort and other random starts, 0 of 263 species and 2 of 32 saddles came out over 4 kJ/mol lower. The largest fall in a barrier was 41 kJ/mol (13%). The reaction enthalpies moved by a mean of 0.1 kJ/mol (0.04%). That leaves out 1 whose repeat hadn't ended.", "products_less_reactants": {"enthalpy_at_298_K_kJ_per_mol": {"ωB97M-V": 64.1, "PBE0-D3(BJ)": 67.7, "r²SCAN-D4": 59.9, "ωB97M(2)": 64.7, "CCSD(T)": 61.8}, "agreement": "The 5 values agree on its sign. They span 8 kJ/mol, or 12% of ωB97M-V's.", "its_parts_kJ_per_mol": {"ωB97M-V electronic energy": 74.3, "spin–orbit shift": 0.0, "PBE0-D3(BJ) zero-point energy": -13.4, "heating to 298 K": 3.1}, "PBE0-D3(BJ)_entropy_at_298_K_J_per_mol_K": 202, "ωB97M-V_Gibbs_energy_at_1_bar_kJ_per_mol": {"298 K": 4, "500 K": -38, "700 K": -79}, "D3(BJ)_dispersion's_part_of_PBE0's_value_kJ_per_mol": 27.2}, "barrier": {"path": "One step, in the reactant's spin, in which a hydrogen moves from the alkyl group's second carbon to the ligand's donor atom, whose bond to that group breaks. No other mechanism was searched, and one may be faster.", "search": "It's the lowest found in 48 tries with the learned potential OrbMol-v2, refined in PBE0-D3(BJ). Only the potential's own saddle, which lies close by, was followed downhill to both sides.", "check_against_measurements": "This kind of step is unchecked, as the check had no such case. A check on 9 measured activation energies (of β-hydride elimination from alkyls of B, Al and Ga, and of the decay of SiH4, Si2H6 and GeH4) missed its marks, as only 5 gave a saddle in PBE0. With ωB97M-V added for such saddles, 9 of the same cases give one, and ωB97M-V is off by a mean of 10 kJ/mol (6.3%), and most on Si2H6, whose saddle lies under its products. Its changes between like molecules are 83% off, and too few are clear for a verdict.", "from_the_separate_reactants_to_the_saddle_without_tunnelling": {"enthalpy_at_298_K_kJ_per_mol": {"ωB97M-V": 292.8, "PBE0-D3(BJ)": 285.9, "r²SCAN-D4": 280.9, "ωB97M(2)": 295.6, "CCSD(T)": 295.2}, "agreement": "The 5 values agree on its sign. They span 15 kJ/mol, or 5% of ωB97M-V's.", "its_parts_kJ_per_mol": {"ωB97M-V electronic energy": 308.7, "spin–orbit shift": 0.0, "PBE0-D3(BJ) zero-point energy": -15.9, "heating to 298 K": 0.0}, "PBE0-D3(BJ)_entropy_at_298_K_J_per_mol_K": 1, "ωB97M-V_Gibbs_energy_at_1_bar_kJ_per_mol": {"298 K": 292, "500 K": 293, "700 K": 293}, "D3(BJ)_dispersion's_part_of_PBE0's_value_kJ_per_mol": -2.1}, "saddle_in_PBE0-D3(BJ)": {"imaginary_wavenumber_cm⁻¹": 950, "breaking": [{"bond": "C–H", "length_Å": 1.72, "order": 0.26}, {"bond": "N–C", "length_Å": 1.639, "order": 0.76}], "forming": [{"bond": "N–H", "length_Å": 1.123, "order": 0.59}], "moving_hydrogen's_intrinsic_charge_e": 0.31, "centre's_intrinsic_charge_e": 1.49, "atoms_Å": "Si 0.000 0.000 0.000; C 1.246 2.983 -0.647; C 1.315 2.116 -1.884; C 0.422 2.538 -3.000; C 2.753 1.806 -2.256; N 0.635 0.662 -1.551; H 0.216 3.133 -0.321; H 1.822 2.577 0.185; H 1.651 3.963 -0.904; H 0.908 2.522 -3.976; H -0.072 3.495 -2.832; H -0.069 1.025 -2.347; H 3.267 2.741 -2.483; H 3.300 1.303 -1.453; H 2.794 1.187 -3.156; H 1.220 -0.040 -1.996; C 2.352 -0.015 1.431; N 0.975 0.400 1.341; C 0.584 1.326 2.372; H 3.039 0.839 1.347; H 2.561 -0.509 2.389; H 2.595 -0.721 0.635; H -0.446 1.648 2.222; H 0.659 0.867 3.366; H 1.218 2.223 2.374; C -0.533 -2.325 -1.346; N 0.066 -1.703 -0.189; C 0.327 -2.635 0.878; H -0.760 -1.586 -2.117; H 0.136 -3.075 -1.785; H -1.475 -2.830 -1.093; H 1.069 -3.385 0.577; H 0.706 -2.114 1.756; H -0.582 -3.177 1.173; C -2.457 0.001 1.121; N -1.586 0.599 0.138; C -2.158 1.752 -0.515; H -3.412 -0.292 0.669; H -2.002 -0.895 1.548; H -2.681 0.687 1.950; H -1.556 2.073 -1.368; H -2.269 2.603 0.172; H -3.156 1.508 -0.896"}}, "rates": {"method": "Transition-state theory for this one path, with no tunnelling or recrossing. It's capped where the step or its reverse would outrun the collisions of hard spheres 5 Å across. It's the forward rate alone, in the high-pressure limit, so a small molecule at a reactor's pressure can be far slower, and a surface far faster. The rates aren't checked against measurements, and an error of 10 kJ/mol changes one 8-fold at 300 °C. The methods share their entropies, whose error can be tenfold too, and isn't in the spread.", "200 °C": {"log10_of_the_rate_per_s": {"ωB97M-V": -19.3, "PBE0-D3(BJ)": -18.5, "r²SCAN-D4": -18.0, "ωB97M(2)": -19.6, "CCSD(T)": -19.6}, "spread_across_methods_in_powers_of_ten": 1.6, "in_ωB97M-V": {"set_by": "the saddle", "ΔH_kJ_per_mol": 293, "log10_of_the_prefactor_of_exp(−ΔH/RT)_per_s": 13.0}}, "300 °C": {"log10_of_the_rate_per_s": {"ωB97M-V": -13.6, "PBE0-D3(BJ)": -13.0, "r²SCAN-D4": -12.5, "ωB97M(2)": -13.8, "CCSD(T)": -13.8}, "spread_across_methods_in_powers_of_ten": 1.3, "in_ωB97M-V": {"set_by": "the saddle", "ΔH_kJ_per_mol": 293, "log10_of_the_prefactor_of_exp(−ΔH/RT)_per_s": 13.1}}, "400 °C": {"log10_of_the_rate_per_s": {"ωB97M-V": -9.6, "PBE0-D3(BJ)": -9.0, "r²SCAN-D4": -8.6, "ωB97M(2)": -9.8, "CCSD(T)": -9.8}, "spread_across_methods_in_powers_of_ten": 1.1, "in_ωB97M-V": {"set_by": "the saddle", "ΔH_kJ_per_mol": 293, "log10_of_the_prefactor_of_exp(−ΔH/RT)_per_s": 13.1}}}, "species": [{"species": "Si(NHtBu)(NMe2)3", "name": "(tert-butylamino)tris(dimethylamino)silane", "formula": "C10H28N4Si", "spin": "singlet", "starts_relaxed": {"by the learned potential": 40, "by DFT, until clearly higher": 2}, "in_PBE0-D3(BJ)": {"bonds_to_the_centre": [{"ligand": "NHtBu", "count": 1, "distances_Å": {"Si–N": 1.716}, "bond_order": 0.84, "relaxed_force_constant_N_per_m": 418, "ligand's_intrinsic_charge_e": -0.35}, {"ligand": "NMe2", "count": 3, "distances_Å": {"Si–N": 1.724}, "bond_order": 0.81, "relaxed_force_constant_N_per_m": 404, "ligand's_intrinsic_charge_e": -0.38}], "angles_degrees": {"N–Si–N": [102, 104, 112, 115]}, "centre's_charge_e": {"intrinsic": 1.48, "Bader": 3.16}, "dipole_moment_D": 0.35, "highest_filled_level_eV": -5.82, "orbital_gap_eV": 5.55, "zero_point_energy_kJ_per_mol": 1019.5, "entropy_at_298_K_J_per_mol_K": 615, "strongest_harmonic_infrared_bands_[cm⁻¹,km/mol]": [[1023, 384], [1330, 199], [2965, 193], [2974, 424], [3006, 304]], "atoms_Å": "Si 0.000 0.000 0.000; C 1.688 -1.139 -2.828; C 1.023 0.233 -2.705; C 1.882 1.268 -3.421; C -0.357 0.192 -3.358; N 0.927 0.626 -1.302; H 2.684 -1.116 -2.383; H 1.102 -1.896 -2.306; H 1.781 -1.439 -3.874; H 1.996 1.016 -4.477; H 2.879 1.315 -2.976; H 1.425 2.259 -3.356; H -0.284 -0.106 -4.407; H -1.007 -0.522 -2.851; H -0.833 1.173 -3.309; H 1.456 1.455 -1.090; C 0.284 0.695 2.655; N 0.915 0.489 1.377; C 2.350 0.415 1.473; H 0.458 -0.141 3.348; H 0.668 1.603 3.138; H -0.793 0.814 2.537; H 2.789 0.212 0.497; H 2.770 1.358 1.848; H 2.679 -0.377 2.163; C -1.254 -2.378 -0.796; N -0.242 -1.706 -0.025; C 0.729 -2.612 0.529; H -1.987 -1.665 -1.173; H -0.833 -2.919 -1.657; H -1.787 -3.117 -0.183; H 1.300 -3.141 -0.248; H 1.439 -2.076 1.158; H 0.241 -3.375 1.150; C -2.678 0.092 0.783; N -1.591 0.653 0.024; C -1.877 1.979 -0.458; H -3.576 -0.032 0.163; H -2.404 -0.884 1.183; H -2.961 0.736 1.630; H -1.039 2.358 -1.043; H -2.068 2.685 0.363; H -2.766 1.981 -1.104"}}, {"species": "Si(NH2)(NMe2)3", "name": "aminotris(dimethylamino)silane", "formula": "C6H20N4Si", "spin": "singlet", "starts_relaxed": {"by the learned potential": 32, "by DFT, until clearly higher": 2}, "in_PBE0-D3(BJ)": {"bonds_to_the_centre": [{"ligand": "NH2", "count": 1, "distances_Å": {"Si–N": 1.719}, "bond_order": 0.84, "relaxed_force_constant_N_per_m": 383, "ligand's_intrinsic_charge_e": -0.38}, {"ligand": "NMe2", "count": 3, "distances_Å": {"Si–N": 1.719}, "bond_order": 0.8, "relaxed_force_constant_N_per_m": 406, "ligand's_intrinsic_charge_e": -0.38}], "angles_degrees": {"N–Si–N": [104, 105, 111, 112, 113]}, "centre's_charge_e": {"intrinsic": 1.51, "Bader": 3.16}, "dipole_moment_D": 0.59, "highest_filled_level_eV": -5.91, "orbital_gap_eV": 5.64, "zero_point_energy_kJ_per_mol": 722.9, "entropy_at_298_K_J_per_mol_K": 527, "strongest_harmonic_infrared_bands_[cm⁻¹,km/mol]": [[1024, 414], [1331, 213], [2970, 478], [2975, 150], [3011, 310]], "atoms_Å": "Si 0.000 0.000 0.000; N 1.667 0.293 0.297; H 2.193 -0.255 0.957; H 2.042 1.222 0.214; C -0.517 0.413 -2.689; N -0.548 0.922 -1.344; C -0.646 2.358 -1.280; H -0.489 -0.676 -2.683; H -1.415 0.721 -3.242; H 0.354 0.772 -3.257; H -0.683 2.690 -0.242; H -1.558 2.713 -1.779; H 0.204 2.857 -1.769; C 0.877 -2.439 -1.032; N -0.096 -1.692 -0.276; C -1.309 -2.428 -0.036; H 1.766 -1.834 -1.207; H 0.484 -2.759 -2.009; H 1.179 -3.347 -0.495; H -1.835 -2.682 -0.968; H -1.991 -1.849 0.588; H -1.098 -3.371 0.485; C -0.604 0.304 2.677; N -1.006 0.487 1.308; C -2.405 0.795 1.170; H 0.471 0.134 2.742; H -1.111 -0.550 3.150; H -0.836 1.193 3.277; H -2.654 1.736 1.679; H -3.047 0.015 1.606; H -2.667 0.898 0.117"}}, {"species": "Me2C=CH2", "name": "isobutene", "formula": "C4H8", "smiles": "C=C(C)C", "spin": "singlet"}], "run_times": ["search over shapes, conformers and spins, with the learned potential OrbMol-v2, 3 runs (12 to 43 atoms): 18 to 430 s each on 4 vCPUs (AMD EPYC, Intel Xeon).", "PBE0-D3(BJ) relaxations and vibrations, in the DFT code, 2 runs (31 to 43 atoms): 102 to 372 s each on 16 vCPUs (AMD EPYC).", "single points in four functionals, with PBE0's charges and bond orders, in the DFT code, 3 runs (31 to 43 atoms): 76 to 291 s each on 16 vCPUs (AMD EPYC).", "PBE0-D3(BJ) relaxations and vibrations, in the DFT code (12 atoms): 16 s on 4 vCPUs (AMD EPYC).", "single points in four functionals, with PBE0's charges and bond orders, in the DFT code (12 atoms): 53 s on 4 vCPUs (AMD EPYC).", "CCSD(T) in a triple-zeta basis, and MP2 in a quadruple-zeta one, in the DFT code, 2 runs (31 to 43 atoms): 42 to 123 s each on one H200.", "CCSD(T) in a triple-zeta basis, and MP2 in a quadruple-zeta one, in the DFT code (12 atoms): 16 s on 8 vCPUs (AMD EPYC).", "search for the saddle point, with the learned potential OrbMol-v2 (43 atoms): 2,719 s on 4 vCPUs (AMD EPYC).", "PBE0-D3(BJ) saddle search and vibrations, in the DFT code (43 atoms): 315 s on 16 vCPUs (AMD EPYC).", "CCSD(T) in a triple-zeta basis, and MP2 in a quadruple-zeta one, in the DFT code (43 atoms): 158 s on one H100."]}